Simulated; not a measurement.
{"formula": "LaAgSe2", "space_group": "Pm", "property": "spin–orbit splittings at the band edges", "method": {"name": "r²SCAN with spin–orbit coupling", "program": "dft", "known_error": "In our tests on 11 semiconductors with no atom heavier than tellurium, r²SCAN's split-off energies were typically 5% under the measured ones (in Carrier and Wei, arXiv:cond-mat/0403409), while its gaps are usually too narrow, and its spin splittings have had only one test against measurement (Sakano et al., arXiv:1205.3005)."}, "notes": ["The bands, and so the gap, were made self-consistent with spin–orbit coupling, with no atom moved.", "Coordinates of k are in the reciprocal axes of the conventional cell.", "The remaining notes are on the crystal's structure and ground state.", "r²SCAN+rVV10 puts Cu's and Ag's filled d levels too high, so such a compound's gap is typically 0.6 to 1.1 eV too narrow, and can close."], "caution": "Some of these results are doubtful; see the notes after them.", "values": {"r²SCAN_gap_without_the_coupling_eV": 0.33, "r²SCAN_gap_with_the_coupling_eV": 0.32, "valence_top_at": "zone-boundary point k = (0, 0.5, 0.5)", "conduction_bottom_at": "zone-boundary point k = (0, 0, 0.5)", "valence_spin_splitting_meV": 0, "valence_spin_splitting_coefficient_α_eV_Å": "under 0.05", "conduction_spin_splitting_meV": 0, "conduction_spin_splitting_coefficient_α_eV_Å": 0.14}, "structure": {"cell": {"a": 4.017, "b": 4.609, "c": 5.703, "beta": 104.19}, "sites": [["Ag", "1a", 0, 0, 0], ["La", "1b", 0.0301, 0.5, 0.4795], ["Se", "1a", 0.4848, 0, 0.3992], ["Se", "1b", 0.7157, 0.5, 0.8987]], "relaxed_in": "r²SCAN+rVV10", "starting_structure": "a calculated one from the Alexandria database"}, "ground_state": {"method": "r²SCAN+rVV10", "program": "dft", "energy_above_hull_meV_per_atom": 111, "magnetic_order": "none"}, "notes_on_the_results": {"notes": ["r²SCAN's gap with the coupling, 0.32 eV, is well under HSE06's with spin–orbit coupling, 0.58, which can make the spin splittings many times too large.", "Without the coupling, neither edge is a threefold level that lies clear of the other bands, so no split-off energy is given.", "Spins at the valence edge: the band's two branches lie within 1 meV of each other. Near the zone-boundary point k = (0, 0.5, 0.5) they have no splitting that is linear in k, or one with a coefficient under 0.05 eV Å. The fit gives about 0.016, which is too small to be resolved here.", "Spins at the conduction edge: the band's two branches lie within 1 meV of each other. Near the zone-boundary point k = (0, 0, 0.5) they part by 2αk, with a linear coefficient α of 0.14 eV Å along [2 0 −1], 0.08 along [0 1 0], and next to nothing at right angles to both. The spins mix Rashba's pattern with Dresselhaus's. Their component along any one axis makes up at most 74% of their squared length, with each direction of k weighted by its splitting squared. Rashba's pattern makes up 59% of the spins' squared length, with the same weights.", "The remaining notes are on the crystal's structure and ground state.", "The crystal's relaxation moved far from the starting structure.", "Another structure of this formula, one built by analogy with a form of LaCuSe₂, in space group P2_1/c, lies 111 meV per atom below the crystal."]}, "run_times": {"this_property": ["r²SCAN single point, 2 runs (4 atoms): 8 s (90 k-points) and 32 s (350 k-points) on 4 vCPUs (Intel Xeon).", "r²SCAN single point with band energies, 3 runs (4 atoms, 224 k-points): from 13 s (bands at 17 k-points) to 41 s (bands at 334 k-points) on 4 vCPUs (Intel Xeon), summing to 70 s.", "r²SCAN+SOC single point with band energies (4 atoms, 150 k-points, with a search for the band edges over many further k-points): 30 s on 16 vCPUs (Intel Xeon).", "Together these used 15 vCPU-minutes."]}}